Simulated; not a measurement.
{"formula": "La4ZnAl3", "space_group": "R-3m", "property": "Bader charges", "method": {"name": "r²SCAN, with Bader's analysis of the density", "program": "our DFT code", "known_error": "In our tests on over 100 crystals, our DFT code's and VASP's mean charges of an element differed by 0.01 e in the median, and by about 0.3 e at most, in perchlorates, where our DFT code's match a calculation with all the electrons."}, "notes": ["Sites are numbered by element in the order of the structure's list, and are given only where an element's atoms differ by 0.05 e or more.", "A Bader charge is not an oxidation state: in a salt it's usually smaller, and in an alloy it also counts how the atoms share the space.", "Our own script averages the atoms' charges, and gives any maximum of the density on a bond between two like atoms of a non-metal or metalloid to those atoms.", "Electrons between the atoms, as in an electride, count as an atom's unless the density has a maximum there."], "structure": {"cell": {"a": 5.377, "c": 26.382}, "sites": [["La", "6c", 0, 0, 0.1232], ["La", "6c", 0, 0, 0.3731], ["Zn", "3a", 0, 0, 0], ["Al", "3b", 0, 0, 0.5], ["Al", "6c", 0, 0, 0.2495]], "relaxed_in": "r²SCAN", "starting_structure": "a calculated one from the Alexandria database"}, "values": {"mean_charges_e": {"La": 1.11, "Zn": -0.93, "Al": -1.17}, "charges_of_unlike_sites_e": {"Al1": -1.06, "Al2": -1.23}, "mean_basin_volumes_Å3": {"La": 25.6, "Zn": 26.0, "Al": 30.7}}, "ground_state": {"method": "r²SCAN", "program": "our DFT code", "energy_above_hull_meV_per_atom": 65, "magnetic_order": "none"}, "run_times": {"this_property": ["Our DFT code, r²SCAN single point with Bader charges (8 atoms, 500 k-points): 44 s on 4 vCPUs (Intel Xeon)."]}}